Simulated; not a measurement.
{"formula": "Pt6Al2B", "space_group": "Fm-3m", "property": "Bader charges", "method": {"name": "r²SCAN, with Bader's analysis of the density", "program": "our DFT code", "known_error": "In our tests on over 100 crystals, our DFT code's and VASP's mean charges of an element differed by 0.01 e in the median, and by about 0.3 e at most, in perchlorates, where our DFT code's match a calculation with all the electrons."}, "notes": ["A Bader charge is not an oxidation state: in a salt it's usually smaller, and in an alloy it also counts how the atoms share the space.", "Our own script averages the atoms' charges, and gives any maximum of the density on a bond between two like atoms of a non-metal or metalloid to those atoms.", "Electrons between the atoms, as in an electride, count as an atom's unless the density has a maximum there.", "The values leave out spin–orbit coupling."], "values": {"mean_charges_e": {"Pt": -0.76, "Al": 1.98, "B": 0.58}, "mean_basin_volumes_Å3": {"Pt": 18.7, "Al": 6.5, "B": 4.5}}, "structure": {"cell": {"a": 8.032}, "sites": [["Pt", "24e", 0.2563, 0, 0], ["Al", "8c", 0.25, 0.25, 0.25], ["B", "4a", 0, 0, 0]], "relaxed_in": "r²SCAN", "starting_structure": "a calculated one from the Alexandria database"}, "ground_state": {"method": "r²SCAN", "program": "our DFT code", "energy_above_hull_meV_per_atom": 109, "magnetic_order": "none"}, "run_times": {"this_property": ["Our DFT code, r²SCAN single point with Bader charges (9 atoms, 9×9×9 k-mesh): 20 s on 4 vCPUs (Intel Xeon)."]}}